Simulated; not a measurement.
{"material": "Ag(001) on LaScO₃(100) (orthorhombic perovskite structure)", "family": "metal films on oxides and halides", "design": {"metal": "Ag(001)", "substrate": "LaScO3(100)"}, "interface": "Ag(001) on LaScO₃(100) (orthorhombic perovskite structure)", "metal_structure": "fcc", "model": "A clean film on a clean face, at 0 K. It is strained to a common cell with at least six of its atoms to a layer, and never to a smaller one or a multiple of that, even where the two lattices match, so it usually meets the face at many different sites. The work of adhesion is the work to part them, or twice the metal's surface energy if that is less. The contact angle follows from it by the Young–Dupré equation.", "method": "r²SCAN+rVV10 with PAW at 450 eV, in the DFT code. The learned potential PET-MAD searched for the face's reconstruction and the film's placing, and DFT relaxed the lowest that it found, with the ceramic's lower half held and the film's outer layers rigid. There is no dipole correction. Each material's crystal and surface energy, and an insulator's band edges, were calculated once beforehand, and aren't among this design's timed runs.", "check_against_measurements": {"summary": "The work of adhesion was compared with published wetting, mostly read at second hand (Harding 1970, Ogino 1973, Li 1992, Gladkikh 2015, and others). Nearly all is of liquid drops, whose works were divided by 0.78, the median ratio of the liquids' measured tensions to the calculated surface energies. On 46 pairs, changes were 0.73 J/m² off, against 0.84 for predicting none, but changes of substrate alone were no better than predicting none, and Fe, Co and Ni on silica came out about 1 J/m² too low. So the least change is supported only for a change of metal. A single contact angle, fitted to all pairs, does better, at 0.60. Pairs that reacted in the laboratory were left out, though some are allowed here, such as Ti on MgO. The angle was not scored, and the height and the barrier are unchecked. Three pairs that were found later, on Y₂O₃ and BaTiO₃, were missed by 0.4 to 0.6 J/m², and leave those figures nearly as they are. Only 16 of the listed crystals were compared, so the rest are unchecked, as are films of Sb, Bi and compounds.", "properties": {"work of adhesion": {"bar": "missed, with an error in a change of 0.73 J/m² where at most 0.45 was allowed, and 73% of signs right where 80% were needed", "least_change_taken_as_resolved": "0.8 J/m²"}}, "failed": {"a work of adhesion's change between two substrates": "an error in a change of 0.68 J/m², against a bar of 0.45 and 0.60 for predicting no change"}}, "known_limit": "The work to part is the strained film's, while the metal's surface energy is the unstrained one. The contact angle, the cap on the work of adhesion and any interface energy therefore mix the two, and may be biased where the strain changes the film's area by over 5%, as it does in this cell. The size of that bias wasn't calculated.", "caution": "Some of these results are doubtful; see the notes after them.", "work_of_adhesion_J_per_m2": 0.99, "work_to_part_J_per_m2": 0.99, "work_to_part_before_sides_relax_J_per_m2": 1.08, "work_to_part_by_PET_MAD_J_per_m2": 0.77, "given_back_as_sides_relax_J_per_m2": {"film": 0.02, "ceramic": 0.07}, "contact_angle_degrees": 104, "metal_surface_energy_J_per_m2": 1.29, "ceramic_surface_energy_mean_of_both_faces_J_per_m2": 1.45, "first_layer_above_highest_ceramic_atom_angstrom": 2.27, "first_layer_to_nearest_ceramic_atom": {"Ag–O": {"least_angstrom": 2.24, "mean_angstrom": 2.96, "film_atoms": 6, "film_atoms_near_the_least": 2, "near_means_within_angstrom": 0.35}, "Ag–La": {"least_angstrom": 3.28, "mean_angstrom": 3.8, "film_atoms": 6, "film_atoms_near_the_least": 1, "near_means_within_angstrom": 0.35}, "Ag–Sc": {"least_angstrom": 3.32, "mean_angstrom": 3.75, "film_atoms": 6, "film_atoms_near_the_least": 4, "near_means_within_angstrom": 0.35}}, "in_the_top_angstrom_of_a_cell_of_the_bare_face": "4 O, 1 La and 2 Sc", "area_angstrom2": 45.7, "film_principal_strains": [-0.0172, -0.0664], "angle_as_laid_between_film_shortest_in_plane_bond_and_face_shortest_repeat_degrees": 0.0, "k_mesh": [5, 3, 1], "electron_barrier_with_HSE06_edges_eV": 2.62, "ceramic_HSE06_gap_on_its_mesh_eV": 5.86, "barrier_range_over_the_middle_atoms_eV": 0.22, "barrier_definition": "The bulk's HSE06 conduction edge, lined up on the electrostatic potential at the slab's middle atoms, less the slab's r²SCAN+rVV10 Fermi level. The range is the span of those atoms' line-ups. That span is between single sites of a thin, relaxed slab, and isn't the mean's error. In 173 test designs the innermost atoms alone moved the mean by at most about 0.25 eV.", "bulk_HSE06_and_r2SCAN_edges_seconds_on_16_CPUs": 309, "crystals": ["LaScO₃ is indexed in Pnma, with a = 5.776 Å, b = 8.071 Å, c = 5.665 Å, as DFT relaxed it. It started from the Crystallography Open Database's entry 1532823, which PET-MAD relaxed first."], "structure_relaxed_by_PET_MAD": {"cell_angstrom": [[0.0, 5.665, 0.0], [-8.071, 0.0, 0.0], [0.0, 0.0, 30.366]], "elements": ["O", "O", "La", "O", "Sc", "Sc", "O", "La", "O", "O", "O", "O", "La", "O", "Sc", "Sc", "O", "La", "O", "O", "O", "O", "La", "O", "Sc", "Sc", "O", "La", "O", "O", "O", "O", "La", "O", "Sc", "Sc", "O", "La", "O", "O", "Ag", "Ag", "Ag", "Ag", "Ag", "Ag", "Ag", "Ag", "Ag", "Ag", "Ag", "Ag", "Ag", "Ag", "Ag", "Ag", "Ag", "Ag", "Ag", "Ag", "Ag", "Ag", "Ag", "Ag"], "positions_angstrom": [[-4.155, 0.891, 5.501], [-7.952, 0.891, 5.5], [-2.018, 0.109, 6.211], [-6.054, 3.338, 6.114], [-7.97, 2.668, 6.434], [-4.138, 2.668, 6.433], [-2.018, 2.457, 6.499], [-6.055, 5.635, 6.536], [-3.653, 4.466, 7.526], [-0.382, 4.466, 7.526], [-4.447, 1.719, 8.154], [-7.659, 1.718, 8.153], [-2.019, 2.933, 8.971], [-6.054, 5.099, 9.076], [-8.049, 5.636, 9.234], [-4.059, 5.636, 9.233], [-2.018, 0.529, 9.326], [-6.054, 2.774, 9.602], [-3.618, 3.99, 10.446], [-0.418, 3.99, 10.446], [-4.426, 1.151, 11.001], [-7.674, 1.151, 11.001], [-2.016, 5.621, 11.817], [-6.05, 3.375, 12.01], [-0.005, 2.826, 12.193], [-4.024, 2.825, 12.195], [-2.015, 2.284, 12.389], [-6.051, 0.086, 12.439], [-3.634, 4.587, 13.27], [-0.39, 4.589, 13.267], [-4.448, 1.703, 13.962], [-7.645, 1.7, 13.958], [-2.011, 2.815, 14.852], [-6.046, 5.194, 14.87], [-0.07, 5.567, 14.984], [-3.954, 5.563, 14.987], [-2.012, 0.523, 15.212], [-6.049, 2.904, 15.396], [-3.83, 3.786, 15.97], [-0.183, 3.785, 15.958], [-8.442, 4.427, 18.127], [-5.889, 3.029, 18.689], [-11.402, 4.384, 18.11], [-8.428, 7.248, 18.101], [-5.876, 5.91, 18.377], [-11.379, 7.207, 18.141], [-9.907, 5.83, 20.206], [-7.316, 4.502, 20.664], [-4.422, 4.498, 20.66], [-9.912, 3.018, 20.222], [-7.34, 1.643, 20.694], [-4.427, 1.641, 20.698], [-8.564, 3.074, 22.829], [-5.873, 3.074, 22.829], [-11.254, 3.074, 22.829], [-8.564, 5.906, 22.829], [-5.873, 5.906, 22.829], [-11.254, 5.906, 22.829], [-9.909, 4.49, 24.866], [-7.218, 4.49, 24.866], [-4.528, 4.49, 24.866], [-9.909, 1.658, 24.866], [-7.218, 1.658, 24.866], [-4.528, 1.658, 24.866]]}, "structure_relaxed_by_DFT": {"cell_angstrom": [[0.0, 5.665, 0.0], [-8.071, 0.0, 0.0], [0.0, 0.0, 30.366]], "elements": ["O", "O", "La", "O", "Sc", "Sc", "O", "La", "O", "O", "O", "O", "La", "O", "Sc", "Sc", "O", "La", "O", "O", "O", "O", "La", "O", "Sc", "Sc", "O", "La", "O", "O", "O", "O", "La", "O", "Sc", "Sc", "O", "La", "O", "O", "Ag", "Ag", "Ag", "Ag", "Ag", "Ag", "Ag", "Ag", "Ag", "Ag", "Ag", "Ag", "Ag", "Ag", "Ag", "Ag", "Ag", "Ag", "Ag", "Ag", "Ag", "Ag", "Ag", "Ag"], "positions_angstrom": [[-4.155, 0.891, 5.501], [-7.952, 0.891, 5.5], [-2.018, 0.109, 6.211], [-6.054, 3.338, 6.114], [-7.97, 2.668, 6.434], [-4.138, 2.668, 6.433], [-2.018, 2.457, 6.499], [-6.055, 5.635, 6.536], [-3.653, 4.466, 7.526], [-0.382, 4.466, 7.526], [-4.447, 1.719, 8.154], [-7.659, 1.718, 8.153], [-2.019, 2.933, 8.971], [-6.054, 5.099, 9.076], [-8.049, 5.636, 9.234], [-4.059, 5.636, 9.233], [-2.018, 0.529, 9.326], [-6.054, 2.774, 9.602], [-3.618, 3.99, 10.446], [-0.418, 3.99, 10.446], [-4.425, 1.154, 10.994], [-7.678, 1.154, 10.994], [-2.013, 5.624, 11.834], [-6.05, 3.372, 12.029], [-0.003, 2.828, 12.189], [-4.023, 2.827, 12.188], [-2.013, 2.297, 12.352], [-6.049, 0.09, 12.449], [-3.637, 4.573, 13.277], [-0.388, 4.573, 13.28], [-4.434, 1.694, 13.936], [-7.655, 1.692, 13.936], [-2.006, 2.838, 14.82], [-6.042, 5.229, 14.87], [-0.063, 5.579, 15.002], [-3.952, 5.578, 14.997], [-2.009, 0.53, 15.183], [-6.039, 2.915, 15.34], [-3.831, 3.794, 15.956], [-0.168, 3.786, 15.95], [-8.46, 4.407, 18.095], [-5.894, 2.989, 18.615], [-11.421, 4.358, 18.086], [-8.459, 7.225, 18.086], [-5.911, 5.876, 18.365], [-11.407, 7.173, 18.09], [-9.93, 5.799, 20.141], [-7.325, 4.458, 20.581], [-4.457, 4.466, 20.583], [-9.932, 2.984, 20.153], [-7.342, 1.611, 20.606], [-4.44, 1.616, 20.608], [-8.575, 3.05, 22.703], [-5.885, 3.05, 22.703], [-11.266, 3.05, 22.703], [-8.575, 5.882, 22.703], [-5.885, 5.882, 22.703], [-11.266, 5.882, 22.703], [-9.92, 4.466, 24.741], [-7.23, 4.466, 24.741], [-4.54, 4.466, 24.741], [-9.92, 1.634, 24.741], [-7.23, 1.634, 24.741], [-4.54, 1.634, 24.741]]}, "notes_on_the_results": {"warnings": ["The first layer's atoms have moved sideways against one another by 0.6 Å in rms, so that layer has turned or rearranged under the rest of the film, and the results are for that structure. In PET-MAD this placing takes 0.77 J/m² to part, against a median of 0.67 for all 16."]}, "run_times": ["search of a film's placings with PET-MAD (64 atoms): 105 s on 16 vCPUs (AMD EPYC).", "r²SCAN+rVV10 relaxation of a slab, 5 runs (24 to 64 atoms): 24 to 184 s each on 16 vCPUs (AMD EPYC, Intel Xeon).", "r²SCAN+rVV10 levels of a slab (64 atoms): 46 s on 16 vCPUs (AMD EPYC)."]}